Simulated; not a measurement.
{"formula": "Na3Sr3GaAs4", "space_group": "P6_3mc", "property": "spontaneous polarisation and its reversal", "method": {"name": "r²SCAN+rVV10, by the Berry phase along a path from a relaxed non-polar structure, at 0 K", "program": "The DFT code, with our own scripts for that structure, the path, the branch and the barrier", "known_error": "In our tests on 22 ferroelectric phases, the polarisation at 0 K was typically 28% from the one measured at finite temperature and usually too high, by half or more in all five with barriers under 5 meV per atom. At worst it was 6.6 times the measured one in SrBi₂Ta₂O₉ and 3.5 times in Sn₂P₂S₆, or 1.9 and 2.3 times other published values, which we took up only after seeing those misses. No measurement tests the barrier or the field."}, "notes": ["The polarisation by this route is the change from the reference, a non-polar structure halfway to the reversed crystal, on the one branch that the Berry phase follows over 7 points of a path from there to the crystal, which are interpolated and not relaxed. It is the charge that this route carries, and one that moves other atoms, or turns whole molecules, can give another size or the opposite sign.", "The reference was relaxed with its symmetry held, and is given with its own axes, origin and order of sites.", "The shifts of the crystal's sites run from the reference to the crystal, and are measured from the mean of the As atoms.", "The reference is the top of the path. Another route could be easier.", "The search went on to far references, which take a large shear, or a shift of over 1.2 Å for some atom or 0.56 Å as a root mean square.", "References were sought only in the crystal's primitive cell. An antipolar order that needs a larger cell wasn't tried, and could lie far lower, even below the crystal."], "caution": "Some of these results are doubtful; see the notes after them.", "structure": {"cell": {"a": 9.558, "c": 7.522}, "sites": [["Na", "6c", 0.1354, 0.8646, 0], ["Sr", "6c", 0.4782, 0.5218, 0.3306], ["Ga", "2b", "1/3", "2/3", 0.7042], ["As", "2b", "1/3", "2/3", 0.0473], ["As", "6c", 0.1887, 0.8113, 0.6098]], "relaxed_in": "r²SCAN+rVV10", "starting_structure": "a measured one from the Crystallography Open Database"}, "values": {"spontaneous_polarisation_μC_per_cm2": null, "switching_barrier_upper_bound_meV_per_atom": 54.8, "polar_well_depth_upper_bound_meV_per_atom": 54.8, "ideal_switching_field_upper_bound_MV_per_cm": null, "polarisation_by_this_route_μC_per_cm2": 1.1, "its_components_along_the_axes_μC_per_cm2": {"c": -1.1}, "quanta_between_branches_μC_per_cm2": {"c": 20.3}, "shifts_along_the_polarisation_Å": {"Na": 0.71, "Sr": 0.1, "Ga": -0.83, "As1": 0.35, "As2": -0.12}, "reference_band_gap_eV": 0.26, "reference_energy_above_the_crystal_meV_per_atom": 54.8, "reference_structure": {"space_group": "P6_3/mmc", "cell": {"a": 9.524, "c": 7.866}, "sites": [["Na", "6h", 0.8548, 0.7096, 0.25], ["Sr", "6g", 0.5, 0, 0], ["Ga", "2c", "1/3", "2/3", 0.25], ["As", "2d", "1/3", "2/3", 0.75], ["As", "6h", 0.1884, 0.3768, 0.25]]}}, "ground_state": {"method": "r²SCAN+rVV10", "program": "dft", "energy_above_hull_meV_per_atom": 0, "magnetic_order": "none"}, "notes_on_the_results": {"notes": ["The polarisation is given as this route's and not as the crystal's, since the route carries so little charge for its barrier that a field is unlikely to drive it.", "No switching field is given, since the polarisation, as interpolated over 4 even steps, grows only slowly along part of the path, or falls there.", "The path has a gap at every point that was calculated.", "A far one, in space group C2/c, lies 259 meV per atom above the crystal. It gives no polarisation, since it has no gap, or one under 0.15 eV, in r²SCAN+rVV10 (whose gaps are usually too narrow).", "A far one, in space group P6_322, lies 568 meV per atom above the crystal. It gives no polarisation, since it has no gap, or one under 0.15 eV, in r²SCAN+rVV10 (whose gaps are usually too narrow).", "The remaining notes are on the crystal's structure and ground state.", "At its size, the gap in r²SCAN+rVV10 is typically 20 to 40% too narrow, by our tests, and can be under half the real one."]}, "run_times": {"this_property": ["r²SCAN+rVV10 relaxation, 6 runs (22 atoms): from 18 s (36 k-points, 5 steps) to 61 s (36 k-points, 14 steps) on 16 vCPUs, summing to 3.5 min.", "r²SCAN+rVV10 single point, 2 runs (22 atoms): 11 s (80 k-points) and 35 s (150 k-points) on 16 vCPUs (AMD EPYC).", "r²SCAN+rVV10 single point with band energies, 2 runs (22 atoms, 4×4×4 k-mesh): 7 s (bands at 3 k-points) and 21 s (bands at 40 k-points) on 16 vCPUs (AMD EPYC).", "r²SCAN+rVV10 single point with Berry-phase polarisation, 7 runs (22 atoms, 36 k-points): 25 to 36 s each on 4 vCPUs, summing to 4.0 min.", "The learned potential PET-OMat, screening of polarisation-switching paths (22 atoms, 2 paths): 11 s on 4 vCPUs (Intel Xeon).", "Together these used 93 vCPU-minutes."]}}